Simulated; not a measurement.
{"formula": "CeTh3S8", "space_group": "I4/mmm", "property": "Bader charges", "method": {"name": "r²SCAN, with Bader's analysis of the density", "program": "our DFT code", "known_error": "In our tests on over 100 crystals, our DFT code's and VASP's mean charges of an element differed by 0.01 e in the median, and by about 0.3 e at most, in perchlorates, where our DFT code's match a calculation with all the electrons."}, "notes": ["A Bader charge is not an oxidation state: in a salt it's usually smaller, and in an alloy it also counts how the atoms share the space.", "Our own script averages the atoms' charges, and gives any maximum of the density on a bond between two like atoms of a non-metal or metalloid to those atoms.", "The values leave out spin–orbit coupling.", "The remaining notes are on the crystal's structure and ground state.", "r²SCAN leaves the 4f electron of trivalent Ce at the Fermi level, which can make an insulator a metal. A partly filled 4f shell has several states in r²SCAN, and a calculation can end in one that is up to 0.1 eV per atom above the lowest."], "caution": "The crystal's structure or ground state is in some doubt; see the notes after the results.", "structure": {"cell": {"a": 6.653, "c": 13.304}, "sites": [["Ce", "2a", 0, 0, 0], ["Th", "2b", 0, 0, 0.5], ["Th", "4d", 0, 0.5, 0.25], ["S", "16m", 0.2485, 0.2485, 0.1243]], "relaxed_in": "r²SCAN", "starting_structure": "a calculated one from the Alexandria database"}, "values": {"mean_charges_e": {"Ce": 2.01, "Th": 2.41, "S": -1.16}, "mean_basin_volumes_Å3": {"Ce": 18.5, "Th": 20.2, "S": 26.9}}, "ground_state": {"method": "r²SCAN", "program": "our DFT code", "energy_above_hull_meV_per_atom": 15, "magnetic_order": "none"}, "notes_on_the_results": {"notes": ["The remaining notes are on the crystal's structure and ground state.", "At its size, the gap in r²SCAN is typically 20 to 40% too narrow, by our tests, and can be under half the real one.", "Its Ce comes out tetravalent, with no moment, which is doubtful in a compound without N, O, F or Cl: in our tests Ce was trivalent in all 30 such compounds that had a gap and a measured structure, though most of their formulas ask for that. So the real crystal, if it exists, may have moments on Ce, and then a narrower gap or none, whatever the method's usual error."]}, "run_times": {"this_property": ["Our DFT code, r²SCAN single point with Bader charges (12 atoms, 147 k-points): 47 s on 4 vCPUs (Intel Xeon)."]}}